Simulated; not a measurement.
{"formula": "C14H18F6N2O2", "space_group": "P-1", "property": "band gap", "method": {"name": "HSE06, without phonons or spin–orbit coupling, but for the values that name the coupling", "program": "dft", "known_error": "In our tests on crystals of molecules or rare-gas atoms, HSE06's gap was 2 to 4.6 eV narrower than our G₀W₀'s and 3.8 narrower than one measured band gap, though 0.3 above one edge of absorption."}, "notes": ["HSE06's band edges were sought on its k-mesh, at points where the ground state's bands lie at or near their edges, and where its own levels pointed to a narrower gap. So a place that symmetry doesn't fix is usually taken from those bands, and is only rough.", "Coordinates of k are in the reciprocal axes of the conventional cell."], "structure": {"cell": {"a": 6.483, "b": 6.689, "c": 9.236, "alpha": 100.49, "beta": 108.74, "gamma": 102.16}, "sites": [["C", "2i", 0.025, 0.5002, 0.0872], ["C", "2i", 0.1012, 0.9277, 0.6768], ["C", "2i", 0.1492, 0.5737, 0.7112], ["C", "2i", 0.1644, 0.3478, 0.1355], ["C", "2i", 0.199, 0.334, 0.3041], ["C", "2i", 0.1945, 0.5543, 0.8797], ["C", "2i", 0.3434, 0.9914, 0.6737], ["H", "2i", 0.0455, 0.4205, 0.6268], ["H", "2i", 0.0781, 0.1886, 0.0531], ["H", "2i", 0.1255, 0.6614, 0.162], ["H", "2i", 0.287, 0.2178, 0.3356], ["H", "2i", 0.2786, 0.4299, 0.894], ["H", "2i", 0.2953, 0.4894, 0.3888], ["H", "2i", 0.3117, 0.7036, 0.9643], ["H", "2i", 0.3067, 0.618, 0.691], ["H", "2i", 0.3315, 0.3993, 0.1284], ["O", "2i", -0.0008, 0.0624, 0.6755], ["N", "2i", 0.0212, 0.7276, 0.6804], ["F", "2i", 0.3675, 0.8628, 0.5546], ["F", "2i", 0.3951, 0.1887, 0.6595], ["F", "2i", 0.5013, 0.9882, 0.8109]], "relaxed_in": "r²SCAN+rVV10", "starting_structure": "a measured one from the Crystallography Open Database"}, "values": {"band_gap_eV": 5.63, "gap_type": "indirect", "valence_top_at": "zone-boundary point k = (0.5, 0, 0)", "conduction_bottom_at": "near k = (0.24, −0.5, 0.08)", "least_direct_gap_eV": 5.69, "least_direct_gap_at": "zone-boundary point k = (0.5, −0.5, 0)", "band_gap_with_spin_orbit_eV": 5.63}, "ground_state": {"method": "r²SCAN+rVV10", "program": "dft", "energy_above_hull_meV_per_atom": 253, "band_gap_eV": 4.58, "magnetic_order": "none"}, "notes_on_the_results": {"notes": ["Spin–orbit coupling doesn't change the gap in r²SCAN on this structure, and so is taken not to change HSE06's.", "The remaining notes are on the crystal's structure and ground state.", "Its volume ends 5% smaller than in the measured structure from which it began. The calculation leaves out thermal and zero-point expansion."]}, "run_times": {"this_property": ["HSE06 single point with band energies (42 atoms, 18 k-points, bands at 7 k-points): 28 s on 16 vCPUs (AMD EPYC).", "r²SCAN single point, 2 runs (42 atoms): 8 s (36 k-points) and 14 s (120 k-points) on 16 vCPUs (AMD EPYC).", "r²SCAN single point with band energies, 2 runs (42 atoms, 36 k-points): 14 s (bands at 59 k-points) and 19 s (bands at 117 k-points) on 16 vCPUs (AMD EPYC).", "r²SCAN+SOC single point with band energies (42 atoms, 36 k-points, with a search for the band edges over many further k-points): 15 s on 16 vCPUs (AMD EPYC).", "Together these used 26 vCPU-minutes.", "Of these, the runs added for a study of the band edges with spin–orbit coupling (methods run: r²SCAN, r²SCAN+SOC) used 19 vCPU-minutes.", "A calculation may also rest on runs that weren't added for it."]}}